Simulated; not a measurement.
{"material": "HfGa3", "space_group": "I4/mmm (139)", "method": "Plane-wave PAW DFT in our DFT code, on a perfect, fully ordered crystal, which may really be disordered, or stable only at another pressure or temperature. The main method, r²SCAN, relaxed it at 0 K within its space group, and searched its primitive cell for a lower electronic or magnetic state. Its Fermi surface is in r²SCAN, PBEsol, LAK (the meta-GGA of Lebeda, Aschebrock and Kümmel), HSE06 and r²SCAN with spin–orbit coupling, all from that structure and any moments, with no further search. Spin–orbit coupling is left out unless it's named. The interpolated bands were cut into sheets at a row of energies, for a thermal mean at 295 K, and Chambers's formula was summed over the electrons' semiclassical orbits on them, without magnetic breakdown. Except in any section on phonons, the scattering isn't calculated. Every state is assumed to have either the same mean free path λ or the same relaxation time, whose size then cancels from the weak-field Hall coefficient.", "definitions": "The Hall tensor R is that of E = (R B) × J, and is negative for electrons. Its mean is a third of its trace. The Hall density is 1/|eR|, from that mean, and counts the carriers only for a single round pocket. ρλ is the resistivity times an equal path, and its mean is that of the mean conductivity. The Hall mobility is the size of the mean R over the mean resistivity, so in an anisotropic metal it mixes directions. It's left out where the anisotropy is extreme, or puts it above the mobility for every choice of axes. The ballistic conductance is per area of the named plane. x lies along a, y in the plane of a and b, and z at right angles to both.", "tests": "Our tests, as shares of a Hall tensor's largest component (or of 0.5e-10 m³/C, if that is more), for assumed scattering: in the main method, finer meshes and sheets moved about 4,000 metals' tensors at 0 K by a median 0.3%, about one in 100 by over 10%, and the worst by 56%. Our own sum over the triangles stands in for the orbits where the usual sheets failed, where ρλ differs over tenfold between directions, or where the tensors at 0 and 295 K lie very far apart. In PBEsol, VASP with BoltzTraP2 repeated 131 cells of up to 8 atoms within a median 2.5% for equal paths and 5% for equal times, though a tenth were over about 20% off, and the worst 73%. The finer settings moved the mean transverse magnetoresistance at 100 T nm by a median 0.3% of itself and up to 20%, where it's over 0.001%. HSE06's k-mesh is twice as coarse as the others', and neither it nor the phonons' meshes were tested.", "lab_check": "Our Hall coefficients missed their lab check, which was fixed beforehand for equal paths. In 15 nonmagnetic compounds at room temperature, two of them silicides and none an aluminide, the main method's differed from the measured ones by a median 59%, with one sign wrong, and 5 of 14 elements' signs were wrong too. For equal times the compounds' differed by 57%, with no sign wrong. With the phonons' own scattering they differed by 39%, with no sign wrong, in the 14 that gave a value. Most of the measurements are of films or were read off figures, and three doubtful ones were left out. Other studies of three of our worst misses, which we looked for only afterwards, differ from those used by up to tenfold and lie nearer to ours, so these figures may overstate our errors up to twofold.", "series": ["The Ga–Hf system: Hall coefficients", "Crystals in I4/mmm with 1+2 Ga and 1 X in the primitive cell: Hall coefficients"], "doubts": ["Some of these results are doubtful; see the notes after them."], "with_the_phonons'_scattering": {"method": "The linearised Boltzmann equation was solved at 295 K, at each functional's own 0 K lattice and without spin–orbit coupling, with harmonic phonons and their couplings from density-functional perturbation theory. It leaves out thermal expansion, anharmonicity, defects and all other scattering. The mean free path is ρλ over the resistivity, averaged over three axes.", "by_method": {"r²SCAN": {"Hall_coefficient_1e-10_m3_C": {"field along a": -0.191, "field along c": 1.05, "mean": 0.224}, "resistivity_uohm_cm": {"along a": 11.1, "along c": 12.3, "mean": 11.4}, "mean_free_path_nm": 13.1, "Hall_mobility_cm2_V_s": 2.0, "cell_lengths_A": [3.858, 3.858, 9.023]}, "PBEsol": {"Hall_coefficient_1e-10_m3_C": {"field along a": -0.27, "field along c": 0.965, "mean": 0.142}, "resistivity_uohm_cm": {"along a": 10.8, "along c": 12.0, "mean": 11.2}, "mean_free_path_nm": 13.3, "Hall_mobility_cm2_V_s": 1.3, "cell_lengths_A": [3.844, 3.844, 8.955]}, "RPBE": {"Hall_coefficient_1e-10_m3_C": {"field along a": -0.409, "field along c": 0.317, "mean": -0.167}, "resistivity_uohm_cm": {"along a": 12.3, "along c": 13.9, "mean": 12.8}, "mean_free_path_nm": 11.9, "Hall_mobility_cm2_V_s": 1.3, "cell_lengths_A": [3.937, 3.937, 9.175]}}, "the_resistivity's_lab_check": "This method missed its lab check. At room temperature the main method differed from the measured phonon-limited resistivities of 10 compounds by a factor of 1.6 on average (7 too low). Studies of one compound can differ by 70%. It differed from 16 less certain values, most of which include defects' resistance, by a factor of 1.9 on average (15 too low).", "notes_on_the_results": {"doubts": ["With the phonons' scattering, the methods disagree on the mean Hall coefficient's sign."]}}, "Hall_coefficient_at_295_K_for_assumed_scattering_1e-10_m3_C": {"r²SCAN": {"equal_mean_free_paths": {"field along a": 2.3, "field along c": 2.43, "mean": 2.34}, "equal_relaxation_times": {"field along a": -0.575, "field along c": 0.572, "mean": -0.192}}, "PBEsol": {"equal_mean_free_paths": {"field along a": 2.23, "field along c": 2.16, "mean": 2.2}, "equal_relaxation_times": {"field along a": -0.601, "field along c": 0.366, "mean": -0.278}}, "LAK": {"equal_mean_free_paths": {"field along a": 2.32, "field along c": 2.41, "mean": 2.35}, "equal_relaxation_times": {"field along a": -0.526, "field along c": 0.574, "mean": -0.16}}, "HSE06": {"equal_mean_free_paths": {"field along a": 2.31, "field along c": 2.32, "mean": 2.32}, "equal_relaxation_times": {"field along a": -0.588, "field along c": 0.492, "mean": -0.228}}, "r²SCAN with spin–orbit coupling": {"equal_mean_free_paths": {"field along a": 2.3, "field along c": 2.42, "mean": 2.34}, "equal_relaxation_times": {"field along a": -0.433, "field along c": 0.563, "mean": -0.101}}}, "its_mean_for_equal_paths": {"sign": "All 5 methods with a value have it positive, though they share that assumption.", "range_across_methods_1e-10_m3_C": 0.15, "as_percent_of_their_mean_size": 6.5, "equal_times_give_the_opposite_sign_in": ["r²SCAN", "PBEsol", "LAK", "HSE06", "r²SCAN with spin–orbit coupling"]}, "by_band_in_r²SCAN_for_equal_paths": {"about": "The bands near the Fermi level, upwards in energy, but for those with next to no part. Two that a screw axis sticks together on a face of the zone count as one.", "bands": [{"percent_of_the_conductivity": 5.6, "part_of_the_mean_Hall_coefficient_1e-10_m3_C": 1.21}, {"percent_of_the_conductivity": 22.0, "part_of_the_mean_Hall_coefficient_1e-10_m3_C": 1.41}, {"percent_of_the_conductivity": 72.4, "part_of_the_mean_Hall_coefficient_1e-10_m3_C": -0.281}]}, "magnetoresistance": {"about": "The rise of the resistivity in a field, in % and to no finer than 0.001, for equal paths. It depends only on the field times the path. A mean is over fields and currents along x, y and z. These values have no lab check.", "transverse_mean": {"r²SCAN": {"100 T nm": 0.62, "1000 T nm": 25.0}, "PBEsol": {"100 T nm": 0.67, "1000 T nm": 26.0}, "LAK": {"100 T nm": 0.61, "1000 T nm": 25.0}, "HSE06": {"100 T nm": 0.6, "1000 T nm": 25.0}, "r²SCAN with spin–orbit coupling": {"100 T nm": 0.58, "1000 T nm": 25.0}}, "longitudinal_mean": {"r²SCAN": {"100 T nm": 0.29, "1000 T nm": 9.9}, "PBEsol": {"100 T nm": 0.32, "1000 T nm": 10.0}, "LAK": {"100 T nm": 0.29, "1000 T nm": 9.8}, "HSE06": {"100 T nm": 0.27, "1000 T nm": 9.7}, "r²SCAN with spin–orbit coupling": {"100 T nm": 0.25, "1000 T nm": 9.6}}, "in_r²SCAN_at_100_T_nm": {"field along x": {"current along x": 0.31, "current along y": 0.66, "current along z": 0.64}, "field along y": {"current along x": 0.66, "current along y": 0.31, "current along z": 0.64}, "field along z": {"current along x": 0.57, "current along y": 0.57, "current along z": 0.25}}}, "Fermi_surface": {"r²SCAN": {"rho_lambda_1e-16_ohm_m2": {"along a": 14.5, "along c": 16.3, "mean": 15.0}, "mean_speed_1e5_m_s": 9.44, "ballistic_conductance_1e15_S_m2": {"(001)": 0.463, "(100)": 0.526, "(110)": 0.48, "(101)": 0.525, "(111)": 0.484}}, "PBEsol": {"rho_lambda_1e-16_ohm_m2": {"along a": 14.4, "along c": 16.3, "mean": 15.0}, "mean_speed_1e5_m_s": 8.78, "ballistic_conductance_1e15_S_m2": {"(001)": 0.462, "(100)": 0.528, "(110)": 0.482, "(101)": 0.527, "(111)": 0.485}}, "LAK": {"rho_lambda_1e-16_ohm_m2": {"along a": 14.5, "along c": 16.4, "mean": 15.1}, "mean_speed_1e5_m_s": 9.76, "ballistic_conductance_1e15_S_m2": {"(001)": 0.463, "(100)": 0.526, "(110)": 0.481, "(101)": 0.524, "(111)": 0.484}}, "HSE06": {"rho_lambda_1e-16_ohm_m2": {"along a": 14.6, "along c": 16.6, "mean": 15.2}, "mean_speed_1e5_m_s": 10.5, "ballistic_conductance_1e15_S_m2": {"(001)": 0.457, "(100)": 0.522, "(110)": 0.479, "(101)": 0.52, "(111)": 0.481}}, "r²SCAN with spin–orbit coupling": {"rho_lambda_1e-16_ohm_m2": {"along a": 14.6, "along c": 16.3, "mean": 15.1}, "mean_speed_1e5_m_s": 9.4, "ballistic_conductance_1e15_S_m2": {"(001)": 0.462, "(100)": 0.522, "(110)": 0.476, "(101)": 0.521, "(111)": 0.48}}}, "at_0_K": {"Hall_coefficient_1e-10_m3_C": {"r²SCAN": {"equal_mean_free_paths": {"field along a": 2.3, "field along c": 2.43, "mean": 2.34}, "equal_relaxation_times": {"field along a": -0.609, "field along c": 0.568, "mean": -0.217}}}, "largest_change_of_a_component_with_finer_meshes_and_sheets_in_r²SCAN": {"equal_mean_free_paths": {"1e-10_m3_C": 0.004, "percent_of_the_largest_component": 0.2}, "equal_relaxation_times": {"1e-10_m3_C": 0.005, "percent_of_the_largest_component": 0.8}}}, "copper_calculated_likewise": {"Hall_coefficient_at_295_K_1e-10_m3_C": {"with_the_phonons'_scattering": {"r²SCAN": -0.399, "PBEsol": -0.389, "RPBE": -0.477}, "equal_mean_free_paths": {"r²SCAN": -0.357, "PBEsol": -0.358, "LAK": -0.35, "HSE06": -0.375}, "equal_relaxation_times": {"r²SCAN": -0.452, "PBEsol": -0.453, "LAK": -0.444, "HSE06": -0.472}}, "transverse_magnetoresistance_at_100_T_nm_percent": {"r²SCAN": 0.027, "PBEsol": 0.027, "LAK": 0.027, "HSE06": 0.028}}, "structure_in_r²SCAN": {"conventional_cell": {"lengths_A": [3.858, 3.858, 9.023], "angles_deg": [90.0, 90.0, 90.0]}, "primitive_vectors_A": [[-1.929, 1.929, 4.5115], [1.929, -1.929, 4.5115], [1.929, 1.929, -4.5115]], "fractional_sites": [["Hf", 0.0, 0.0, 0.0], ["Ga", 0.5, 0.5, 0.0], ["Ga", 0.75, 0.25, 0.5], ["Ga", 0.25, 0.75, 0.5]]}, "notes_on_the_results": {"doubts": ["The mean Hall coefficient's sign depends on the scattering: r²SCAN's for equal paths is the opposite of that for equal times and the phonons' own scattering in RPBE, and so may be wrong."]}, "run_times": ["r²SCAN relaxation of the crystal, with a search for lower electronic states, in our DFT code (4 atoms): 248 s on 32 vCPUs (AMD EPYC 9755).", "r²SCAN Fermi sheets at 295 K, with their orbits in a magnetic field, in our DFT code (4 atoms): 96 s on 16 vCPUs (Intel Xeon).", "r²SCAN Fermi sheets at 0 K, with their orbits in a magnetic field, in our DFT code, 2 runs (4 atoms): 38 to 89 s each on 16 vCPUs (AMD EPYC 9755, Intel Xeon).", "PBEsol Fermi sheets at 295 K, with their orbits in a magnetic field, in our DFT code (4 atoms): 80 s on 16 vCPUs (Intel Xeon).", "LAK Fermi sheets at 295 K, with their orbits in a magnetic field, in our DFT code (4 atoms): 113 s on 16 vCPUs (Intel Xeon).", "HSE06 Fermi sheets at 295 K, with their orbits in a magnetic field, in our DFT code (4 atoms): 82 s on 16 vCPUs (Intel Xeon).", "r²SCAN with spin–orbit coupling Fermi sheets at 295 K, with their orbits in a magnetic field, in our DFT code (4 atoms): 140 s on 16 vCPUs (AMD EPYC).", "r²SCAN phonons and their Hall coefficient, in our DFT code (4 atoms): 3,191 s on 32 vCPUs (AMD EPYC 9755).", "PBEsol relaxation of the crystal, with a search for lower electronic states, in our DFT code (4 atoms): 181 s on 32 vCPUs (Intel Xeon).", "PBEsol phonons and their Hall coefficient, in our DFT code (4 atoms): 1,975 s on 32 vCPUs (Intel Xeon).", "RPBE relaxation of the crystal, with a search for lower electronic states, in our DFT code (4 atoms): 271 s on 32 vCPUs (AMD EPYC 9755).", "RPBE phonons and their Hall coefficient, in our DFT code (4 atoms): 868 s on 32 vCPUs (AMD EPYC)."]}